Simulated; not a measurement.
{"material": "P4₂/mnm IrO₂(110) on Fm-3m Al(100)", "family": "joints between two conductors", "design": {"substrate": "Al", "film": "IrO2", "fit": 1}, "method": "One abrupt interface between two stoichiometric slabs in vacuum, at 0 K, with the film strained to the substrate. Indices are on the axes of each space group's standard setting. Each crystal was relaxed beforehand in r²SCAN+rVV10 in VASP. The learned potential PET-MAD ranked its faces and endings, and with D3 chose the arrangement, and but for magnetic metals and some other magnets set the film's thinning and inner displacements and each slab's far face, which DFT holds as they are. r²SCAN+rVV10 in our DFT code (PAW, 480 eV, dipole correction) relaxed up to 6 Å on each side of the interface, and the same atoms of each slab alone, for up to three pairs of endings. The values are those of the pair with the highest work of separation less the cost of its two cuts, which is the potential's less what the bare slabs gain in DFT.", "check_against_measurements": {"summary": "The works were compared with published values for 30 pairs. The 6 pairs of solid elements, whose values rest on estimated surface energies, were 0.27 J/m² off (root mean square), but the 24 of a metal on a carbide, nitride or boride, mostly measured as liquid drops and then raised by 28% (the median by which the solid metals' calculated surface energies exceed their liquids' measured surface tensions), were 1.3 J/m² too high on average, and their differences hardly beat predicting none (1.15 against 1.26 J/m²). The work functions of 41 faces, nearly all of elements, were 0.31 eV off, and 0.11 eV too low on average. Works between other compounds, and the distance, are unchecked. About a fifth of the library was added after this comparison: most of its magnets, ordered alloys and semimetals, every crystal of over 24 atoms, and those with Pr, Nd or a noble gas.", "properties": {"work of separation": {"bar": "missed, with an error in a change of 1.18 J/m², against a bar of 0.45 and 1.44 for predicting no change", "least_change_taken_as_resolved": "1.45 J/m²"}, "contact potential": {"bar": "missed, with an error in a change of 0.41 eV, against a bar of 0.30 and 0.82 for predicting no change", "least_change_taken_as_resolved": "0.45 eV"}}}, "warnings": ["Nothing tests how far the two crystals would react in time, or whether this interface could be grown. Other faces, endings or oxygen contents can give very different values."], "substrate": {"formula": "Al", "space_group": "Fm-3m", "lattice_lengths_A": [3.978, 3.978, 3.978], "face": "(100)", "cells_in_the_ending": 1, "outer_planes_before_relaxing": "Al, Al at 2.0 Å", "bare_work_function_eV": 4.36}, "film": {"formula": "IrO2", "space_group": "P4_2/mnm", "lattice_lengths_A": [4.47, 4.47, 3.159], "face": "(110)", "cells_in_the_ending": 1, "outer_planes_before_relaxing": "O, Ir₂O₂ at 1.2 Å, O at 2.4 Å", "on_the_relaxed_bare_face": "each element's outermost atom lies at a depth of 0.0 Å for O and 1.2 Å for Ir", "note": "The lattice lengths are the unstrained crystal's, and the bare levels the strained film's.", "bare_work_function_eV": 6.03}, "fit": "2 cells of IrO₂(110) on 5 of Al(100), with [1-10] along [01-3], in 39.6 Å² and 78 atoms; the film is strained by −0.4% and −0.5% in the plane and +0.3% along its normal", "values": {"work_of_separation_J_per_m2": 3.73, "shortest_distance_across_A": 1.78, "contact_potential_eV": 1.67}, "standard_errors": {}, "definitions": {"work_of_separation_J_per_m2": "The energy to part the interface into two relaxed slabs, with the film still strained.", "shortest_distance_across_A": "The shortest distance between an atom of the substrate and one of the film.", "contact_potential_eV": "The film's work function less the substrate's, on the bare faces that join."}, "search": ["the learned potential PET-MAD, with D3's dispersion, relaxed 32 placings, and has a work of separation of 3.85 J/m² for this one", "IrO₂ ends, before relaxing and in one cell of its face, in O, Ir₂O₂ at 1.2 Å, O at 2.4 Å"], "other_endings": [], "bonding": "shortest distance across 1.78 Å (O–Al, the film's atom first); contacts within 1.17 times their covalent radii and 0.7 Å of both atoms' shortest: O–Al 15.2 per nm² at 1.78–1.96 Å, Ir–Al 2.5 per nm² at 2.43 Å", "structure": {"cell_A": [[2.813, 5.625, 0.0], [-5.625, 2.813, 0.0], [0.0, 0.0, 38.4]], "symbols": "Al Al Al Al Al Al Al Al Al Al Al Al Al Al Al Al Al Al Al Al Al Al Al Al Al Al Al Al Al Al O Ir Ir O O O O Ir Ir O O O O Ir Ir O O O O Ir Ir O O O O Ir Ir O O O O Ir Ir O O O O Ir Ir O O O O Ir Ir O O O", "substrate_atoms": 30, "positions_from_the_learned_potential_A": [[-1.41, 4.22, 7.6], [-2.82, 2.81, 9.63], [-1.41, 4.22, 11.64], [-2.83, 2.77, 13.64], [-1.52, 4.13, 15.62], [-2.61, 2.49, 17.83], [-1.41, 7.03, 7.6], [-2.82, 5.62, 9.63], [-1.41, 7.03, 11.64], [-2.79, 5.63, 13.62], [-1.5, 7.15, 15.63], [-2.96, 5.65, 17.82], [-4.22, 4.22, 7.6], [2.81, 5.62, 9.63], [-4.22, 4.22, 11.64], [-0.02, 0.03, 13.62], [-4.17, 4.25, 15.58], [-5.2, 3.3, 17.82], [1.4, 4.22, 7.6], [-0.0, 2.81, 9.63], [1.41, 4.22, 11.64], [0.01, 2.84, 13.65], [1.44, 4.16, 15.63], [-0.07, 3.08, 17.9], [-1.41, 1.4, 7.6], [-0.0, 5.62, 9.63], [-1.41, 1.41, 11.64], [-0.0, 5.63, 13.72], [-1.26, 1.42, 15.69], [-0.1, 5.61, 17.14], [-4.35, 4.9, 30.8], [-2.94, 7.72, 29.56], [-2.94, 4.2, 29.65], [-2.07, 5.94, 29.69], [-3.81, 2.46, 29.68], [-4.35, 4.9, 28.39], [-2.98, 7.65, 27.64], [-4.37, 4.87, 26.45], [-1.56, 6.97, 26.44], [-3.5, 3.08, 26.46], [-2.42, 5.24, 26.43], [-2.96, 7.68, 25.22], [-4.37, 4.86, 24.48], [-2.97, 7.66, 23.26], [-2.96, 4.17, 23.25], [-2.09, 5.89, 23.29], [-3.83, 2.43, 23.22], [-4.33, 4.93, 22.03], [-3.06, 7.47, 21.31], [-4.48, 4.69, 19.87], [-1.6, 6.86, 20.12], [-3.58, 2.99, 20.34], [-2.47, 5.11, 19.54], [-3.01, 7.45, 18.69], [-1.54, 3.49, 30.8], [-0.13, 6.31, 29.56], [-0.13, 2.79, 29.65], [0.74, 4.54, 29.69], [-1.0, 1.05, 29.68], [-1.54, 3.49, 28.39], [-0.16, 6.25, 27.64], [-1.55, 3.46, 26.45], [1.26, 5.57, 26.44], [-0.69, 1.67, 26.46], [0.39, 3.84, 26.43], [-0.15, 6.27, 25.22], [-1.56, 3.46, 24.48], [-0.15, 6.26, 23.26], [-0.15, 2.76, 23.25], [0.72, 4.48, 23.3], [-1.01, 1.02, 23.23], [-1.53, 3.53, 22.05], [-0.2, 6.13, 21.31], [-1.66, 3.29, 19.94], [1.22, 5.46, 20.09], [-0.75, 1.57, 20.36], [0.3, 3.73, 19.62], [-0.09, 6.39, 18.75]], "relaxed_positions_A": [[-1.41, 4.22, 7.6], [-2.82, 2.81, 9.63], [-1.41, 4.22, 11.64], [-2.83, 2.78, 13.63], [-1.54, 4.12, 15.63], [-2.62, 2.47, 17.83], [-1.41, 7.03, 7.6], [-2.82, 5.62, 9.63], [-1.41, 7.03, 11.64], [-2.8, 5.62, 13.61], [-1.48, 7.14, 15.63], [-2.97, 5.69, 17.8], [-4.22, 4.22, 7.6], [2.81, 5.62, 9.63], [-4.22, 4.22, 11.64], [-0.02, 0.02, 13.61], [-4.18, 4.27, 15.57], [-5.18, 3.27, 17.81], [1.4, 4.22, 7.6], [-0.0, 2.81, 9.63], [1.41, 4.22, 11.64], [-0.01, 2.83, 13.65], [1.44, 4.16, 15.61], [-0.08, 3.03, 17.85], [-1.41, 1.4, 7.6], [-0.0, 5.62, 9.63], [-1.41, 1.41, 11.64], [-0.02, 5.62, 13.73], [-1.27, 1.4, 15.69], [-0.1, 5.57, 17.14], [-4.34, 4.92, 30.72], [-2.93, 7.74, 29.48], [-2.93, 4.22, 29.57], [-2.06, 5.96, 29.61], [-3.8, 2.48, 29.6], [-4.34, 4.92, 28.31], [-2.96, 7.67, 27.57], [-4.35, 4.88, 26.37], [-1.54, 6.99, 26.36], [-3.49, 3.1, 26.38], [-2.41, 5.26, 26.36], [-2.95, 7.7, 25.14], [-4.35, 4.88, 24.4], [-2.95, 7.68, 23.19], [-2.94, 4.18, 23.17], [-2.07, 5.91, 23.23], [-3.81, 2.45, 23.18], [-4.3, 4.97, 21.95], [-3.05, 7.48, 21.26], [-4.48, 4.67, 19.85], [-1.59, 6.88, 20.07], [-3.56, 2.99, 20.42], [-2.46, 5.12, 19.47], [-3.02, 7.45, 18.66], [-1.52, 3.51, 30.72], [-0.11, 6.33, 29.48], [-0.12, 2.81, 29.57], [0.76, 4.55, 29.61], [-0.98, 1.07, 29.6], [-1.53, 3.51, 28.31], [-0.15, 6.26, 27.57], [-1.54, 3.48, 26.37], [1.27, 5.59, 26.36], [-0.67, 1.69, 26.38], [0.41, 3.86, 26.36], [-0.13, 6.29, 25.14], [-1.54, 3.47, 24.4], [-0.13, 6.28, 23.2], [-0.13, 2.78, 23.17], [0.73, 4.51, 23.23], [-0.99, 1.04, 23.18], [-1.5, 3.57, 21.97], [-0.18, 6.16, 21.26], [-1.65, 3.29, 19.9], [1.23, 5.46, 20.05], [-0.73, 1.57, 20.42], [0.31, 3.73, 19.54], [-0.09, 6.36, 18.73]], "largest_force_eV_per_A": 0.043}, "run_times": ["structure search with the learned potential PET-MAD and D3 (78 atoms): 199 s on 16 vCPUs (AMD EPYC).", "r²SCAN+rVV10 relaxation of a slab in our DFT code, 3 runs (30 to 78 atoms): 28 to 277 s each on 16 vCPUs (AMD EPYC, Intel Xeon).", "r²SCAN+rVV10 single point of a slab in our DFT code, 3 runs (30 to 78 atoms): 14 to 91 s each on 16 vCPUs (AMD EPYC, Intel Xeon)."]}